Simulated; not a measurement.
{"reaction": "Sn(NMe2)4 + H2O → Sn(NMe2)3(OH) + HNMe2", "what": "Exchange of NMe2 in tetrakis(dimethylamido)tin (TDMASn) with H2O, in the gas", "ligands": {"NMe2": "dimethylamido", "OH": "hydroxo"}, "about": "Each species is calculated as one uncharged molecule in vacuum, in its lowest form found, whatever its form in a real solid, liquid or vapour. Molecules are chosen to fill series, and some have never been made.", "series": ["Exchange of NMe2 in M(NMe2)4 with H2O, in the gas", "Exchange of X in Sn(NMe2)3X with H2O, in the gas", "Exchange of X in SnX4 with H2O, in the gas", "Exchange of NMe2 in Sn(NMe2)3Z with H2O, in the gas", "Exchange of NMe2 in Sn(NMe2)4 with a co-reactant, in the gas"], "method": {"program": "The DFT code, in Gaussian basis sets, with all electrons and scalar relativity (X2C).", "structures": "Shapes, conformers and spins were searched with the learned potential OrbMol-v2. The lowest few of each spin were then relaxed in PBE0-D3(BJ), which also gave the harmonic vibrations. That used x2c-TZVPPall on C and H, and the energies' basis on other atoms.", "energies": "Single points on those structures, each with a search for lower electronic states, in x2c-TZVPPall (quadruple zeta from K on) with added diffuse functions, and with no counterpoise correction. Open shells are unrestricted, and so is a singlet where that lowers it. Each species has the spin that is lowest in ωB97M-V, which is the main method. ωB97M(2) is a double hybrid.", "CCSD(T)": "On restricted Hartree–Fock orbitals, in x2c-TZVPPall, plus MP2's change on going to x2c-QZVPPall with added diffuse functions. Hf to Hg instead have cc-pwCVTZ-PP and cc-pwCVQZ-PP, with core potentials. The valence is correlated, with any shells just under it, and the rest is frozen. It isn't extrapolated to a complete basis.", "thermal_terms": "An ideal gas at 1 bar, of rigid rotors with PBE0-D3(BJ)'s unscaled harmonic vibrations. The entropy of modes under about 100 cm⁻¹ is damped by Grimme's formula. Only one conformer counts, so entropies and free energies of floppy molecules are rough. All the methods share these terms, and the spin–orbit shift.", "charges_and_bond_orders": "Intrinsic charges and spin populations come from the DFT code's own form of intrinsic atomic orbitals, and bond orders are Wiberg–Mayer indices in similar orbitals.", "spin_orbit_coupling": "Its shift is that of self-consistent two-component PBE0, in a triple-zeta basis with spin–orbit core potentials on heavy atoms. A light degenerate radical has its first-order lowering instead, and a free F, Cl or Br atom has its hydride's shift plus that lowering (an atom's from the DFT code's built-in PBE atom)."}, "check_against_measurements": "This reaction counts as unchecked, as the check had too few cases like it. On 30 measured exchange enthalpies (nearly all the mean, per ligand, of replacing all of a centre's halides, methyls or hydrides with HF or water), ωB97M-V is off by a mean of 5 kJ/mol (11%), and passes the marks that were set beforehand.", "check_of_the_search": "Of 139 random reactions that were searched again, with 2.5 times the effort and other random starts, 0 of 263 species and 2 of 32 saddles came out over 4 kJ/mol lower. The largest fall in a barrier was 41 kJ/mol (13%). The reaction enthalpies moved by a mean of 0.1 kJ/mol (0.04%). That leaves out 1 whose repeat hadn't ended.", "products_less_reactants": {"enthalpy_at_298_K_kJ_per_mol": {"ωB97M-V": -23.6, "PBE0-D3(BJ)": -23.0, "r²SCAN-D4": -29.4, "ωB97M(2)": -24.0, "CCSD(T)": -19.2}, "agreement": "The 5 values agree on its sign. They span 10 kJ/mol, or 43% of ωB97M-V's.", "its_parts_kJ_per_mol": {"ωB97M-V electronic energy": -26.8, "spin–orbit shift": 0.1, "PBE0-D3(BJ) zero-point energy": 6.4, "heating to 298 K": -3.3}, "PBE0-D3(BJ)_entropy_at_298_K_J_per_mol_K": 51, "ωB97M-V_Gibbs_energy_at_1_bar_kJ_per_mol": {"298 K": -39, "500 K": -50, "700 K": -61}, "D3(BJ)_dispersion's_part_of_PBE0's_value_kJ_per_mol": 14.6}, "barrier": {"path": "One step, in the reactant's spin, in which one molecule of the co-reactant binds to the centre, and passes a hydrogen to the leaving ligand's donor atom. No other mechanism was searched, and one may be faster. Any complex of the two reactants isn't calculated here. Where a Lewis acid meets a base such as NH3 or H2O, the barrier from their complex can be higher by 100 kJ/mol or more.", "search": "It's the lowest found in 40 tries with the learned potential OrbMol-v2, refined in PBE0-D3(BJ). Only the potential's own saddle, which lies close by, was followed downhill to both sides.", "check_against_measurements": "This kind of step is unchecked, as the check had no such case. A check on 9 measured activation energies (of β-hydride elimination from alkyls of B, Al and Ga, and of the decay of SiH4, Si2H6 and GeH4) missed its marks, as only 5 gave a saddle in PBE0. With ωB97M-V added for such saddles, 9 of the same cases give one, and ωB97M-V is off by a mean of 10 kJ/mol (6.3%), and most on Si2H6, whose saddle lies under its products. Its changes between like molecules are 83% off, and too few are clear for a verdict.", "notes": ["The saddle lies below the separate reactants, which first bind to each other."], "from_the_separate_reactants_to_the_saddle_without_tunnelling": {"enthalpy_at_298_K_kJ_per_mol": {"ωB97M-V": -3.8, "PBE0-D3(BJ)": -9.9, "r²SCAN-D4": -20.3, "ωB97M(2)": -2.0, "CCSD(T)": 0.7}, "agreement": "The 5 values leave its sign open, as at least one is within 4 kJ/mol of zero. They span 21 kJ/mol.", "its_parts_kJ_per_mol": {"ωB97M-V electronic energy": 1.0, "spin–orbit shift": 0.1, "PBE0-D3(BJ) zero-point energy": 1.3, "heating to 298 K": -6.2}, "PBE0-D3(BJ)_entropy_at_298_K_J_per_mol_K": -150, "ωB97M-V_Gibbs_energy_at_1_bar_kJ_per_mol": {"298 K": 41, "500 K": 70, "700 K": 99}, "D3(BJ)_dispersion's_part_of_PBE0's_value_kJ_per_mol": -13.7}, "saddle_in_PBE0-D3(BJ)": {"imaginary_wavenumber_cm⁻¹": 926, "breaking": [{"bond": "O–H", "length_Å": 1.194, "order": 0.43}, {"bond": "Sn–N", "length_Å": 2.164, "order": 0.53}], "forming": [{"bond": "N–H", "length_Å": 1.295, "order": 0.42}, {"bond": "Sn–O", "length_Å": 2.364, "order": 0.26}], "moving_hydrogen's_intrinsic_charge_e": 0.33, "centre's_intrinsic_charge_e": 1.5, "atoms_Å": "Sn 0.000 0.000 0.000; C 1.840 2.358 -0.823; N 0.729 2.037 0.050; C 0.802 2.707 1.337; H 1.686 1.912 -1.808; H 2.794 1.987 -0.435; H 1.925 3.443 -0.952; H 0.751 3.793 1.201; H -0.036 2.397 1.962; H 1.729 2.482 1.874; C -1.620 -0.913 -2.381; N -0.315 -0.910 -1.779; C 0.751 -0.995 -2.743; H -2.403 -0.849 -1.624; H -1.774 -0.085 -3.095; H -1.779 -1.843 -2.943; H 1.720 -0.979 -2.242; H 0.732 -0.173 -3.479; H 0.684 -1.933 -3.312; C 2.702 -0.445 1.381; N 1.765 -0.942 0.414; C 1.854 -2.371 0.255; H 2.637 0.639 1.472; H 3.734 -0.685 1.084; H 2.558 -0.869 2.390; H 2.851 -2.661 -0.107; H 1.121 -2.724 -0.472; H 1.685 -2.920 1.197; C -0.795 -1.320 2.542; N -1.201 -0.326 1.580; C -2.626 -0.111 1.570; H 0.285 -1.470 2.516; H -1.273 -2.298 2.373; H -1.062 -1.001 3.558; H -2.963 0.229 2.559; H -3.188 -1.030 1.338; H -2.890 0.654 0.842; O -1.518 1.679 -0.682; H -0.452 2.171 -0.465; H -1.747 1.671 -1.612"}}, "rates": {"method": "Transition-state theory for this one path, with no tunnelling or recrossing, for a free precursor molecule in 100 Pa of the co-reactant. It's capped where the step or its reverse would outrun the collisions of hard spheres 5 Å across. Where the two bind by over about 90 kJ/mol, most of the precursor can be held as their complex, and reacts more slowly than this. It's the forward rate alone, in the high-pressure limit, so a small molecule at a reactor's pressure can be far slower, and a surface far faster. The rates aren't checked against measurements, and an error of 10 kJ/mol changes one 8-fold at 300 °C. The methods share their entropies, whose error can be tenfold too, and isn't in the spread.", "200 °C": {"log10_of_the_rate_per_s": {"ωB97M-V": 2.7, "PBE0-D3(BJ)": 3.3, "r²SCAN-D4": 4.5, "ωB97M(2)": 2.5, "CCSD(T)": 2.2}, "spread_across_methods_in_powers_of_ten": 2.3, "in_ωB97M-V": {"set_by": "the saddle", "ΔH_kJ_per_mol": -4, "log10_of_the_prefactor_of_exp(−ΔH/RT)_per_s": 2.2}}, "300 °C": {"log10_of_the_rate_per_s": {"ωB97M-V": 2.7, "PBE0-D3(BJ)": 3.3, "r²SCAN-D4": 4.2, "ωB97M(2)": 2.5, "CCSD(T)": 2.3}, "spread_across_methods_in_powers_of_ten": 1.9, "in_ωB97M-V": {"set_by": "the saddle", "ΔH_kJ_per_mol": -3, "log10_of_the_prefactor_of_exp(−ΔH/RT)_per_s": 2.4}}, "400 °C": {"log10_of_the_rate_per_s": {"ωB97M-V": 2.8, "PBE0-D3(BJ)": 3.3, "r²SCAN-D4": 4.1, "ωB97M(2)": 2.6, "CCSD(T)": 2.4}, "spread_across_methods_in_powers_of_ten": 1.6, "in_ωB97M-V": {"set_by": "the saddle", "ΔH_kJ_per_mol": -3, "log10_of_the_prefactor_of_exp(−ΔH/RT)_per_s": 2.6}}}, "species": [{"species": "Sn(NMe2)4", "name": "tetrakis(dimethylamido)tin (TDMASn)", "formula": "C8H24N4Sn", "spin": "singlet", "starts_relaxed": {"by the learned potential": 32, "by DFT, until clearly higher": 2}, "in_PBE0-D3(BJ)": {"bonds_to_the_centre": [{"ligand": "NMe2", "count": 4, "distances_Å": {"Sn–N": 2.022}, "bond_order": 0.78, "relaxed_force_constant_N_per_m": 256, "ligand's_intrinsic_charge_e": -0.37}], "angles_degrees": {"N–Sn–N": [104, 105, 120]}, "centre's_charge_e": {"intrinsic": 1.48, "Bader": 2.17}, "dipole_moment_D": 0.0, "highest_filled_level_eV": -5.77, "orbital_gap_eV": 5.5, "zero_point_energy_kJ_per_mol": 857.6, "entropy_at_298_K_J_per_mol_K": 597, "strongest_harmonic_infrared_bands_[cm⁻¹,km/mol]": [[987, 449], [1232, 249], [2955, 856], [3007, 462], [3108, 113]], "atoms_Å": "Sn 0.000 0.000 0.000; C 2.194 2.009 -0.328; N 0.949 1.750 0.354; C 0.155 2.944 0.525; H 2.751 1.083 -0.484; H 2.825 2.681 0.270; H 2.054 2.486 -1.311; H -0.061 3.456 -0.426; H -0.799 2.711 1.002; H 0.681 3.663 1.167; C -2.097 0.410 -2.096; N -0.892 -0.321 -1.787; C -0.058 -0.526 -2.946; H -2.684 0.592 -1.194; H -1.898 1.386 -2.568; H -2.724 -0.163 -2.792; H 0.867 -1.038 -2.674; H 0.216 0.415 -3.449; H -0.578 -1.148 -3.686; C 2.402 -1.332 1.188; N 1.461 -1.395 0.096; C 1.142 -2.752 -0.280; H 2.588 -0.297 1.481; H 3.364 -1.772 0.890; H 2.060 -1.878 2.082; H 2.037 -3.266 -0.654; H 0.393 -2.770 -1.074; H 0.753 -3.350 0.560; C -2.501 -1.083 1.237; N -1.518 -0.032 1.337; C -1.237 0.332 2.705; H -2.659 -1.370 0.196; H -3.466 -0.744 1.639; H -2.220 -1.990 1.796; H -0.908 -0.522 3.318; H -2.136 0.745 3.183; H -0.458 1.095 2.752"}}, {"species": "H2O", "name": "water", "formula": "H2O", "smiles": "O", "spin": "singlet"}, {"species": "Sn(NMe2)3(OH)", "name": "tris(dimethylamido)(hydroxo)tin", "formula": "C6H19N3OSn", "spin": "singlet", "starts_relaxed": {"by the learned potential": 32, "by DFT, until clearly higher": 2}, "in_PBE0-D3(BJ)": {"bonds_to_the_centre": [{"ligand": "NMe2", "count": 2, "distances_Å": {"Sn–N": 2.021}, "bond_order": 0.77, "relaxed_force_constant_N_per_m": 257, "ligand's_intrinsic_charge_e": -0.37}, {"ligand": "NMe2", "count": 1, "distances_Å": {"Sn–N": 2.004}, "bond_order": 0.81, "relaxed_force_constant_N_per_m": 276, "ligand's_intrinsic_charge_e": -0.36}, {"ligand": "OH", "count": 1, "distances_Å": {"Sn–O": 1.973}, "bond_order": 0.71, "relaxed_force_constant_N_per_m": 308, "ligand's_intrinsic_charge_e": -0.49}], "angles_degrees": {"N–Sn–N": [104, 106, 123], "N–Sn–O": [101, 105, 119]}, "centre's_charge_e": {"intrinsic": 1.57, "Bader": 2.24}, "dipole_moment_D": 1.36, "highest_filled_level_eV": -5.89, "orbital_gap_eV": 5.29, "zero_point_energy_kJ_per_mol": 677.6, "entropy_at_298_K_J_per_mol_K": 566, "strongest_harmonic_infrared_bands_[cm⁻¹,km/mol]": [[608, 97], [990, 312], [1235, 134], [2960, 566], [3011, 309]], "atoms_Å": "Sn 0.000 0.000 0.000; C -2.037 1.574 1.538; N -1.412 1.424 0.247; C -2.308 1.713 -0.847; H -2.934 0.946 1.658; H -2.350 2.616 1.691; H -1.339 1.318 2.337; H -3.214 1.087 -0.839; H -1.807 1.567 -1.806; H -2.638 2.759 -0.802; C -1.304 -2.388 -1.212; N -0.427 -1.959 -0.150; C -0.553 -2.752 1.050; H -1.164 -1.772 -2.103; H -1.077 -3.425 -1.492; H -2.371 -2.352 -0.939; H -0.281 -3.795 0.840; H -1.576 -2.759 1.457; H 0.119 -2.383 1.825; C 1.757 -0.448 -2.391; N 0.883 0.490 -1.732; C 1.168 1.866 -2.050; H 1.520 -1.470 -2.093; H 1.641 -0.379 -3.481; H 2.819 -0.268 -2.164; H 0.499 2.536 -1.507; H 2.204 2.151 -1.807; H 1.026 2.051 -3.123; O 1.073 0.042 1.655; H 1.425 0.911 1.849"}}, {"species": "HNMe2", "name": "dimethylamine", "formula": "C2H7N", "smiles": "CNC", "spin": "singlet"}], "run_times": ["search over shapes, conformers and spins, with the learned potential OrbMol-v2, 4 runs (3 to 37 atoms): 13 to 525 s each on 4 vCPUs (AMD EPYC).", "PBE0-D3(BJ) relaxations and vibrations, in the DFT code, 2 runs (30 to 37 atoms): 232 to 335 s each on 16 vCPUs (AMD EPYC).", "single points in four functionals, with PBE0's charges and bond orders, in the DFT code, 3 runs (30 to 40 atoms): 121 to 171 s each on 16 vCPUs (AMD EPYC).", "PBE0-D3(BJ) relaxations and vibrations, in the DFT code, 2 runs (3 to 10 atoms): 7 to 17 s each on 4 vCPUs (AMD EPYC).", "single points in four functionals, with PBE0's charges and bond orders, in the DFT code, 2 runs (3 to 10 atoms): 13 to 28 s each on 4 vCPUs (AMD EPYC).", "PBE0 single points without and with spin–orbit coupling, in the DFT code, 2 runs (37 to 40 atoms): 17 to 18 s each on 16 vCPUs (AMD EPYC).", "CCSD(T) in a triple-zeta basis, and MP2 in a quadruple-zeta one, in the DFT code, 3 runs (30 to 40 atoms): 56 to 106 s each on one H200.", "PBE0 single points without and with spin–orbit coupling, in the DFT code, 2 runs (3 to 10 atoms): 3 to 4 s each on 4 vCPUs (AMD EPYC).", "CCSD(T) in a triple-zeta basis, and MP2 in a quadruple-zeta one, in the DFT code (3 atoms): 3 s on 4 vCPUs (AMD EPYC).", "PBE0 single points without and with spin–orbit coupling, in the DFT code (30 atoms): 14 s on 8 vCPUs (AMD EPYC).", "CCSD(T) in a triple-zeta basis, and MP2 in a quadruple-zeta one, in the DFT code (10 atoms): 11 s on 8 vCPUs (AMD EPYC).", "search for the saddle point, with the learned potential OrbMol-v2 (40 atoms): 1,096 s on 4 vCPUs (Intel Xeon).", "PBE0-D3(BJ) saddle search and vibrations, in the DFT code (40 atoms): 350 s on 16 vCPUs (AMD EPYC)."]}